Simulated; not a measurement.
{"formula": "Ag2BeSiTe4", "space_group": "I-4", "property": "Pockels effect", "method": {"name": "r²SCAN perturbation theory for χ⁽²⁾, the Raman tensors and the Born charges, and r²SCAN+rVV10 finite displacements for the vibrations at Γ, in a clamped cell at 0 K and at low optical frequency", "program": "The DFT code, with our own scripts for combining those by Veithen, Gonze and Ghosez's formula", "known_error": "In our tests on three crystals whose gaps in r²SCAN are under 1.5 eV, CdSe's r was 0.9 times the measured one, GaAs's 1.4 times, and CuCl's had the wrong sign."}, "notes": ["r is in Voigt's notation, with x, y and z along a, b and c. Symmetry gives the entries that aren't listed, and all change sign in the inverted crystal.", "Each largest value is over all polarisations of the light and directions of the field. The field's sense, which isn't given, is the one that makes r positive, and its parts' signs follow that.", "A field E changes the refractive index n by −n³rE/2.", "The values leave out spin–orbit coupling.", "The remaining notes are on the crystal's structure and ground state.", "r²SCAN+rVV10 puts Cu's and Ag's filled d levels too high, so such a compound's gap is typically 0.6 to 1.1 eV too narrow, and can close.", "With spin–orbit coupling a gap in r²SCAN+rVV10 is usually too narrow, so it needn't be nearer the real one than the gap without."], "values": {"largest_r_pm_per_V": 5.57, "largest_n3r_pm_per_V": 152, "largest_n3r_over_the_permittivity_along_the_field_pm_per_V": 14.3, "of_the_largest_r": {"light_polarised": "at θ = 53° from z and φ = 37° from x", "field": "at θ = 59° from z and φ = 41° from x", "electrons_part_pm_per_V": 5.19, "ions_part_pm_per_V": 0.38, "clamped_permittivity_along_the_field": 10.6, "vibrations_that_give_most": [{"frequency_cm-1": 126, "part_pm_per_V": 0.33, "kinetic_energy": "56% on Te and 42% on Ag"}, {"frequency_cm-1": 141, "part_pm_per_V": 0.19, "kinetic_energy": "56% on Te and 44% on Ag"}, {"frequency_cm-1": 136, "part_pm_per_V": 0.16, "kinetic_energy": "73% on Te and 25% on Ag"}]}, "r_pm_per_V": {"r41": -4.84, "r63": -4.38, "r13": -1.2, "r51": -1.03}, "electrons_parts_pm_per_V": {"r41": -4.35, "r63": -4.26, "r13": -1.29, "r51": -1.32}, "ions_parts_pm_per_V": {"r41": -0.49, "r63": -0.13, "r13": 0.1, "r51": 0.29}, "refractive_indices_for_light_polarised": {"across c": 3.022, "along c": 2.991}}, "structure": {"cell": {"a": 6.233, "c": 11.372}, "sites": [["Ag", "2a", 0, 0, 0], ["Ag", "2c", 0, 0.5, 0.25], ["Be", "2b", 0, 0, 0.5], ["Si", "2d", 0, 0.5, 0.75], ["Te", "8g", 0.2118, 0.2455, 0.6205]], "relaxed_in": "r²SCAN+rVV10", "starting_structure": "a calculated one from the Alexandria database"}, "ground_state": {"method": "r²SCAN+rVV10", "program": "dft", "energy_above_hull_meV_per_atom": 4, "magnetic_order": "none"}, "notes_on_the_results": {"notes": ["The electrons' response keeps r²SCAN's own gap, which is about 1.4 eV on its k-mesh, though a mesh can miss the band edges. The cell is clamped, as above its acoustic resonances, so the part that a piezoelectric strain adds is left out.", "The product n³r is largest for about the same light and field as r.", "The ratio of n³r to the clamped permittivity along the field is largest for about the same light and field as r."]}, "run_times": {"this_property": ["r²SCAN DFPT Raman tensors and χ⁽²⁾ with their ground state, 2 runs (8 atoms): 22 min (4×4×4 k-mesh, 288-point k-mesh for the field's response in a reduced basis) and 62 min (5×5×5 k-mesh, 640-point k-mesh for the field's response in a reduced basis) on 16 vCPUs (AMD EPYC).", "r²SCAN+rVV10 finite-difference Γ-point phonons with their ground state (8 atoms, 5×5×5 k-mesh): 6.2 min on 16 vCPUs (AMD EPYC).", "r²SCAN DFPT permittivity and Born charges with their ground state (8 atoms, 5×5×5 k-mesh, 6×6×6 k-mesh for the field's response in a reduced basis): 2.2 min on 16 vCPUs (Intel Xeon).", "Together these used 25 vCPU-hours."]}}